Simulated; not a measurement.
{"formula": "RbAg5S3", "space_group": "P-62c", "property": "refractive index and optical absorption", "method": {"name": "r²SCAN by independent particles, moved to HSE06's gap, without excitons, local fields, phonons or spin–orbit coupling", "program": "dft", "known_error": "In our tests on 54 crystals with direct gaps over 1.2 eV, it missed the refractive index measured below the gap by 3% on average, while Abbe numbers were about a quarter too high, and absorption near the edge was often only half the measured."}, "notes": ["The onsets share the error of HSE06's gap. In our tests on 80 compounds of Cu or Ag, HSE06 missed the measured gap by 0.35 eV on average, and was usually too narrow.", "The remaining notes are on the crystal's structure and ground state.", "r²SCAN puts Cu's and Ag's filled d levels too high, so such a compound's gap is typically 0.6 to 1.1 eV too narrow, and can close."], "caution": "Some of these results are doubtful; see the notes after them.", "values": {"refractive_index_at_long_wavelengths": 2.51, "electronic_permittivity": 6.31, "refractive_index_at_589_nm": 2.9, "refractive_index_at_589_nm_by_polarisation": {"across c": 2.89, "along c": 2.92}, "birefringence_at_long_wavelengths": 0.084, "birefringence_at_589_nm": 0.027, "abbe_number": null, "onset_of_direct_absorption_at_1_per_μm_eV": 2.02, "onset_above_band_gap_eV": 0.74, "onset_of_direct_absorption_at_10_per_μm_eV": 2.71, "direct_absorption_at_589_nm_per_μm": 2.1, "efficiency_of_an_ideal_solar_cell_0.5_μm_thick_by_direct_absorption_percent": 12.8}, "structure": {"cell": {"a": 13.515, "c": 8.055}, "sites": [["Rb", "2a", 0, 0, 0], ["Rb", "4f", "1/3", "2/3", 0.0008], ["Ag", "6g", 0.4695, 0, 0], ["Ag", "6h", 0.3033, 0.0049, 0.25], ["Ag", "6h", 0.3616, 0.3623, 0.25], ["Ag", "12i", 0.1512, 0.8181, 0.0003], ["S", "6h", 0.0898, 0.8665, 0.25], ["S", "6h", 0.11, 0.5322, 0.25], ["S", "6h", 0.442, 0.2211, 0.25]], "relaxed_in": "r²SCAN", "starting_structure": "a measured one from the Crystallography Open Database"}, "ground_state": {"method": "r²SCAN", "program": "dft", "energy_above_hull_meV_per_atom": 0, "magnetic_order": "none"}, "notes_on_the_results": {"notes": ["Every transition is moved up by 0.40 eV, which makes the least direct gap 1.29 eV, as in HSE06. That is also its band gap.", "The transition across r²SCAN's least direct gap, at Γ, is forbidden or nearly so: its Kane energy 2|p|²/m is under 0.01 eV. The first transition at that point whose mean Kane energy is 1 eV or more lies 0.71 eV higher.", "Direct absorption that is under 1 per μm, but can still matter in a thick piece, begins at the least direct gap of 1.29 eV.", "Some polarisation reaches 1 per μm at 2.01 eV, and at 2.23 eV all of them do, a spread of 0.22 eV. By axis, it is first reached at 2.01 eV across c and 2.23 eV along c.", "Up to 8 eV, the mean ε₂, smoothed by 0.1 eV, has peaks of 6.2 at 3.4 eV, 6.6 at 4.7 eV and 7.2 at 5.9 eV.", "Light of 589 nm lies above the direct gap, so the index there is the real part of a complex one, which we haven't tested and which can change fast with the wavelength. The mean index rises by 0.2377 from 656 to 486 nm, for an Abbe number of 8.0, which doesn't count, since the crystal absorbs at or near those wavelengths.", "Sunlight (AM1.5G) offers 36.1 mA/cm² above the band gap of 1.29 eV, of which a film 500 nm thick on a mirror, with no reflection at its front, absorbs 14.4. With only the radiative loss of a perfect absorber with that gap, a film's efficiency would be 12.8%.", "Spin–orbit coupling, which is left out, narrows the band gap by 0.05 eV, and may move the onsets by as much.", "The remaining notes are on the crystal's structure and ground state.", "Learned potentials relaxed some other structures of this formula and put them higher, and DFT didn't calculate them, so one may still be lower."]}, "run_times": {"this_property": ["HSE06 single point, 2 runs (54 atoms, 2×2×2 k-mesh): 49 to 54 s each on 32 vCPUs (Intel Xeon).", "r²SCAN single point with independent-particle optics (54 atoms, 45 k-points, 599 bands, k·p interpolation between the k-points): 9.1 min on 16 vCPUs (Intel Xeon).", "r²SCAN single point with independent-particle optics (54 atoms, 45 k-points, 1 k-point for the optics, 78 empty bands): 2.7 min on 16 vCPUs (Intel Xeon).", "Together these used 4.1 vCPU-hours."]}}